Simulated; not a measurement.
{"formula": "MgHgSe2", "space_group": "P-4m2", "property": "point defect", "of": {"defect": "Se on Hg's site"}, "method": {"name": "HSE06 supercell at one k-point, with the atoms held where r²SCAN+rVV10 left them after a search in PBEsol, and corrected for its size", "program": "VASP 6.6.1, with our DFT code for the band gap and the permittivities, and pydefect 0.10.1 for the correction"}, "notes": ["Charges from +4 to −2 were calculated, in a supercell of 48 atoms whose images lie 11.3 Å apart. There, at one mean-value k-point, away from Γ, VASP relaxed 22 defect structures with PBEsol, and then, with r²SCAN+rVV10, the best at each charge that the defect held. A relaxation stops, often at its first step in the second functional, once it is predicted to gain under 4 meV more in the first or 8 meV in the second, and that gain is counted. One that runs out of steps may have up to 50 meV left. The size correction (after Kumagai and Oba) uses a static permittivity of 10.6 to 14.7 by axis.", "Only the nearest neighbours are listed, so longer bonds may be left out.", "The remaining notes are on the crystal's structure and ground state.", "Without spin–orbit coupling, a narrow gap in r²SCAN+rVV10 of a compound of Sb, Te, Hg or Tl can be too wide as well as too narrow."], "caution": "Some of these results are doubtful; see the notes after them.", "structure": {"cell": {"a": 4.298, "c": 5.941}, "sites": [["Mg", "1a", 0, 0, 0], ["Hg", "1c", 0.5, 0.5, 0.5], ["Se", "2g", 0, 0.5, 0.2355]], "relaxed_in": "r²SCAN+rVV10", "starting_structure": "a guess, made by putting other elements into a structure that a learned potential had relaxed, and scaling its cell"}, "values": {"host_band_gap_eV": 1.51, "stable_charges": [2, 1, 0, -2], "transition_levels": [{"charges": "+2/+1", "above_valence_band_eV": 0.38, "below_conduction_band_eV": 1.13}, {"charges": "+1/0", "above_valence_band_eV": 0.51, "below_conduction_band_eV": 1.0}, {"charges": "0/-2", "above_valence_band_eV": 1.5, "below_conduction_band_eV": 0.01}]}, "ground_state": {"method": "r²SCAN+rVV10", "program": "our DFT code", "energy_above_hull_meV_per_atom": 37, "magnetic_order": "none"}, "notes_on_the_results": {"notes": ["VASP then ran HSE06 on five of the defect's structures and on the perfect cell, with the atoms held. Those are the states that were stable in r²SCAN or might become so, and the hybrid hasn't tested any other charge. The valence-band top is the perfect cell's highest level, moved by r²SCAN's step from its k-point to the true top, and the gap of 1.5 eV is HSE06's by our DFT code. These values leave out spin–orbit coupling, which narrows the ground state's gap by 0.10 eV.", "As the Fermi level rises through the gap, the defect's charge goes from +2 to +1, then 0, then −2. (+2/+1) lies 0.38 eV above the valence-band top and 1.13 eV below the conduction-band bottom. (+1/0) lies 0.51 eV above the valence-band top and 1.00 eV below the conduction-band bottom. (0/−2) lies 1.50 eV above the valence-band top and 0.01 eV below the conduction-band bottom. It takes more than one electron at once (negative U), and there the charge −1 lies 0.15 eV higher.", "Counting from the valence-band top, the study from r²SCAN+rVV10's energies, in the same gap, has (+2/+1) at 0.35 eV; (+1/0) at 0.54 eV; (0/−2) at 1.39 eV.", "At a charge of +2, it has 4 Se at 2.57 to 2.61 Å, where Hg had 4 Se at 2.66 Å. At a charge of +1, with one unpaired electron and 83% of the atoms' spin on two Se, it has 4 Se at 2.57 to 3.08 Å, where Hg had 4 Se at 2.66 Å, and lies 0.5 Å off the site. At a charge of 0, it has 3 Se at 2.58 Å, where Hg had 4 Se at 2.66 Å (of which 1 Se is now 3.46 Å away), and lies 0.9 Å off the site. At a charge of −2, it has 2 Se at 2.51 to 2.83 Å and 2 Mg at 2.63 Å, where Hg had 4 Se at 2.66 Å (of which 2 Se are now 3.75 Å away), and lies 1.8 Å off the site, and one Se atom has moved 1.2 Å away from the defect's site.", "That near the conduction-band bottom, and at so high a charge, (0/−2) may not lie in the gap at all, given the error of the correction for the cell's size.", "The charge +1 is stable by only 0.07 eV, which is within this method's error, so it may not be stable at all.", "Another form of this crystal is 2 meV per atom lower, so this one may be unstable to a distortion that this supercell can't hold."], "on_the_method": {"known_error": "This sort of defect wasn't checked systematically, but donors' levels deeper than 0.1 eV were 0.3 eV from measured ones on average, and anion vacancies' 0.5 eV."}}, "run_times": {"this_property": ["Our DFT code, r²SCAN single point, 2 runs (4 atoms): 6 s (96 k-points) and 11 s (360 k-points) on 4 vCPUs (AMD EPYC).", "Our DFT code, r²SCAN single point with band energies, 2 runs (4 atoms, 96 k-points): 6 s (bands at 3 k-points) and 12 s (bands at 78 k-points) on 4 vCPUs (AMD EPYC).", "Our DFT code, HSE06 single point with band energies (4 atoms, 245 k-points, bands at 3 k-points): 43 s on 16 vCPUs (AMD EPYC).", "Our DFT code, r²SCAN single point with band energies (4 atoms, 245 k-points, bands at 4 k-points): 6 s on 4 vCPUs (AMD EPYC).", "Our DFT code, r²SCAN DFPT Γ-point phonons, permittivity and Born charges with their ground state (4 atoms, 192 k-points, 800-point k-mesh for the density and further k-points of its own for the field's response): 79 s on 4 vCPUs (AMD EPYC).", "Our DFT code, r²SCAN DFPT Γ-point phonons with their ground state (4 atoms, 768 k-points): 23 s on 16 vCPUs (AMD EPYC).", "pydefect, finite-size charge corrections, 26 runs: 2 to 3 s each on 4 vCPUs, summing to 66 s.", "Its runs, timed or not, include those on the perfect crystal, and the semilocal search for the defect's structures."]}}